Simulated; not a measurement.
{"formula": "MnS", "space_group": "Fm-3m", "property": "the bulk modulus, at the volume where the RPA's energy is least", "method": {"name": "the RPA on the bulk modulus, starting from the crystal as relaxed in r²SCAN", "program": "VASP 6.6.1; our DFT code", "by_quantity": ["bulk modulus: RPA"], "in_general": "Exact exchange plus correlation in the random-phase approximation (RPA), on r²SCAN's orbitals, at five volumes, without vibrations. The ground state's own method gives the curve's shape. Against measurements listed by Goldzak et al. (2022) and Levämäki et al. (2014), it missed on average by 2% for seven simple insulators, 4% for ten nonmagnetic transition metals and 7% for five soft metals. r²SCAN missed by 3, 8 and 6%. VASP gives the exchange and correlation energies, or our DFT code for a soft metal, and in a check the other repeats them. Our own scripts choose the cells, combine and extrapolate the runs, and fit the curve.", "caveats": ["The error is judged from the energies' scatter and their changes with the settings, and from the error of the volume, on which a modulus depends steeply. It leaves out the RPA's own error."]}, "notes": ["The error is judged from the energies' scatter and their changes with the settings, and from the error of the volume, on which a modulus depends steeply. It leaves out the RPA's own error. The calculations went as far as 125 k-points."], "values": {"bulk_modulus_by_the_RPA_in_GPa": 83}, "structure": {"cell": {"a": 5.169}, "sites": [["Mn", "4a", 0, 0, 0], ["S", "4b", 0.5, 0.5, 0.5]], "relaxed_in": "r²SCAN", "starting_structure": "a measured one from the Crystallography Open Database"}, "notes_on_the_results": {"notes": ["VASP calculated the energy by the RPA, with exact exchange, on r²SCAN's orbitals, at 14.13, 15.62, 17.26, 19.07 and 21.08 Å³ per atom. The cell's shape changes as it does under a slight pressure in r²SCAN.", "Bulk modulus by the RPA: 83 ± 9 GPa, at zero pressure and without vibrations. That is at 17.66 Å³ per atom, where its energy is least.", "From the same cells r²SCAN gives 84 GPa, at its own 17.26 Å³ per atom, and 77 at the RPA's volume. The two methods' own moduli differ by no more than the error, so this doesn't settle which is the larger.", "At those volumes the RPA's energy lies 258, 73, 0, 22 and 127 meV per atom above the lowest of them, and r²SCAN's figures are 202, 48, 0, 43 and 160.", "It was run with spin, in the magnetic order that it was relaxed in. r²SCAN's orbitals give it up to 4.0 μB on an atom at the smallest volume, and 4.4 at the largest.", "r²SCAN's curve is scaled and tilted to fit the RPA's energies, which scatter about it by 1.4 meV per atom. The symmetry is kept, so nothing here tests whether the crystal is stable."], "on_the_method": {"uncertainty_of_the_calculation": {"bulk modulus": "8.6 GPa"}}}, "run_times": {"this_calculation": ["Our DFT code, r²SCAN relaxation in a fixed cell, 7 runs (4 atoms, 500 k-points, spin-polarised, 1 step): 10 to 18 s each on 4 vCPUs, summing to 1.7 min."]}}